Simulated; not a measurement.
{"conductor": "TaP (TaAs type)", "space_group": "I4_1md (109)", "shape": "a free-standing wire along [100]", "atoms_in_the_bare_cut's_repeat": "Ta24P24", "nominal_diameter_nm_at_r²SCAN's_lattice": 1.7, "series": ["The wires of TaP (TaAs type) along [100]"], "about": "The ballistic conductance counts the channels that are open along the current, with the atoms at rest. It's the most that this perfect periodic structure could pass, with ideal contacts, and isn't a resistivity: a real line conducts far less once it's longer than a mean free path, and roughness can scatter its surface's states most.", "method": "Plane-wave PAW DFT in VASP, in r²SCAN, PBEsol and RPBE, at 450 eV, with the datasets P and Ta_pv, about 11 Å of vacuum and no dipole correction. The structure is r²SCAN's, and in PBEsol and RPBE it's scaled evenly to that method's own bulk volume, without being relaxed again. The self-consistent run, which gives the work function, has a Gaussian smearing of 0.06 eV, and k-points that span 60 Å or more. In its fixed potential we took the bands and their slopes at 72 k-points in r²SCAN, on a mesh that is 3 times as fine near the Fermi level. Our own script then continued each level linearly across its cell of that mesh, found the chemical potential at 300 K, and averaged the number of open channels over the electrons' energies. The bulk's values are calculated likewise, along the same direction, with our tests' finer mesh and shorter step, which may still leave them a few per cent too high. The nominal diameter and cross-section are those of a cylinder that holds the conductor's atoms at the bulk's mean volume for an atom. The excess energy is at 0 K, over as much of the bulk crystal as its atoms make. 1 fΩ m² is 10⁻¹⁵ Ω m², and one quantum is 77.5 µS.", "structure_found_by": "Of the round cuts of about this diameter through the crystal, we took the one that breaks the fewest bonds for its girth and keeps near the formula, by a count of bonds and not by DFT. It keeps r²SCAN's bulk lattice along its axis, in the shortest repeat. PBEsol relaxed all its atoms, both as cut and from a shaken start with no symmetry. The shaken one ended no lower, to within 13 meV, so r²SCAN then relaxed the other. Longer repeats and other packings weren't searched, so it needn't be the lowest form, and a real wire might reconstruct or break up. r²SCAN's relaxation has 0.1 eV of smearing, and k-points that span 40 Å or more. With those it also tried a start with parallel moments and one with mixed signs. The cell is 0.142 eV lower with moments, so it was relaxed again with them, and the other methods start from those. Each method's final run also started from larger moments, whose state is taken, with no further relaxation, if it's over 3 meV lower. Another magnetic order may be lower still.", "tests": "Our sums gave free electrons' exact conductance within 1% in one, two and three dimensions, but they can miscount at a node or a small gap, usually upwards, unless the mesh there is very fine. Several metals' bulk conductances are within about 1% of those that a second code, our DFT code, gave by another method, and CoSi's and CuAl2's within 3%. A finer mesh moved most tested bulks' by at most about 1%. In six wires, of Cu, Ru, Mo, NiAl, CoSi and NbAs, a cutoff of 600 eV, 5 Å more vacuum or denser k-points in the self-consistent run moved r²SCAN's conductance by at most 1.3%, its excess energy by 0.2% and its work function by 0.09 eV (2%). Two other settings matter more. ", "lab_check": "The conductance hasn't been checked against measurements. The work functions missed our check, on 24 clean faces of ten elements, in films of 1.5 nm or more, against Derry, Kern and Worth's recommended values (as arXiv:1902.07811 quotes them). On average r²SCAN's were 0.28 eV (5.9%) off, PBEsol's 0.20 eV (4.2%) and RPBE's 0.41 eV (8.7%), mostly too low, where our mark was 5%. Their changes between faces were 38 to 43% off, against a mark of 35%, though about 89% had the right sign.", "doubts": ["Some of these results are doubtful; see the notes after them."], "results": {"r²SCAN": {"ballistic_conductance_along": {"[100]": {"in_quanta_of_2e2_over_h": 5.97, "per_area_of_the_cross_section_per_fOhm_m2": 0.203, "the_bulk's_per_fOhm_m2": 0.0484, "over_the_bulk's": 4.21, "quanta_with_the_chemical_potential_shifted_by_eV": {"-0.2": 5.65, "-0.1": 5.28, "+0.1": 6.92, "+0.2": 7.11}, "percent_in_the_up_spin": 54, "conductivity_over_the_bulk's_if_all_states_had_one_lifetime": 1.68}}, "density_of_states_at_the_chemical_potential_per_eV_and_atom_of_the_conductor": 0.348, "the_bulk's_density_of_states": 0.0328, "work_function_eV": 4.21, "excess_energy_eV_per_atom": 0.565, "excess_energy_per_nominal_surface_J_m2": 2.44, "moments_in_the_atoms'_spheres_muB": {"least": -0.38, "most": 0.52, "sum": 1.15}}, "PBEsol": {"lengths_scaled_by": 0.994, "ballistic_conductance_along": {"[100]": {"in_quanta_of_2e2_over_h": 6.39, "per_area_of_the_cross_section_per_fOhm_m2": 0.22, "the_bulk's_per_fOhm_m2": 0.0482, "over_the_bulk's": 4.57, "quanta_with_the_chemical_potential_shifted_by_eV": {"-0.2": 5.33, "-0.1": 5.15, "+0.1": 7.25, "+0.2": 6.92}, "percent_in_the_up_spin": 53, "conductivity_over_the_bulk's_if_all_states_had_one_lifetime": 1.19}}, "density_of_states_at_the_chemical_potential_per_eV_and_atom_of_the_conductor": 0.625, "the_bulk's_density_of_states": 0.0335, "work_function_eV": 4.22, "excess_energy_eV_per_atom": 0.603, "excess_energy_per_nominal_surface_J_m2": 2.64, "moments_in_the_atoms'_spheres_muB": {"least": -0.09, "most": 0.26, "sum": 0.45}, "another_state_of_the_spins": {"from": "larger starting moments", "the_cell's_energy_over_the_state_above_eV": 0.009, "moments_muB": {"least": -0.06, "most": 0.3, "sum": 0.74}}}, "RPBE": {"lengths_scaled_by": 1.0073, "ballistic_conductance_along": {"[100]": {"in_quanta_of_2e2_over_h": 6.37, "per_area_of_the_cross_section_per_fOhm_m2": 0.214, "the_bulk's_per_fOhm_m2": 0.0478, "over_the_bulk's": 4.48, "quanta_with_the_chemical_potential_shifted_by_eV": {"-0.2": 5.43, "-0.1": 5.31, "+0.1": 7.31, "+0.2": 6.93}, "percent_in_the_up_spin": 55, "conductivity_over_the_bulk's_if_all_states_had_one_lifetime": 1.49}}, "density_of_states_at_the_chemical_potential_per_eV_and_atom_of_the_conductor": 0.486, "the_bulk's_density_of_states": 0.036, "work_function_eV": 4.05, "excess_energy_eV_per_atom": 0.498, "excess_energy_per_nominal_surface_J_m2": 2.13, "moments_in_the_atoms'_spheres_muB": {"least": -0.3, "most": 0.46, "sum": 1.04}}, "PBEsol+SOC": {"no_result": "It's magnetic in PBEsol, and we added spin–orbit coupling only where there are no moments."}}, "agreement_on_the_conductance_per_area": {"[100]": {"range_across_methods_as_percent_of_their_mean": 8, "it_is": "above the bulk's in every method"}}, "inside_the_wire": {"about": "In r²SCAN. The shares of the conductance along [100] weigh each state by its projections on the atoms' spheres, which favour d orbitals.", "a_bond_joins_atoms_of_the_ideal_cut_within_A": 3.03, "percent_of_the_bulk's_bonds_lost": 13, "mean_change_in_a_bond's_length_percent": -0.5, "widest_distance_across_between_nuclei_A": 16.3, "percent_of_atoms_that_lost_a_bond": 42, "percent_of_the_conductance_on_those": 67}, "structure_in_r²SCAN": {"repeat_A": [[3.3248, 0.0, 0.0]], "currents'_directions": {"[100]": [1.0, 0.0, 0.0]}, "atoms_A": [["P", 1.662, 7.804, 13.009], ["Ta", 1.662, 6.152, 11.109], ["Ta", 0.0, 6.158, 13.963], ["P", 0.0, 7.819, 10.202], ["P", 1.662, 4.5, 12.995], ["Ta", 1.662, 9.497, 11.108], ["Ta", 0.0, 9.475, 13.94], ["P", 0.0, 4.486, 10.156], ["P", 1.662, 6.112, 15.866], ["Ta", 1.662, 7.783, 8.321], ["P", 1.662, 11.164, 13.016], ["Ta", 1.662, 2.824, 11.085], ["P", 1.662, 9.389, 15.804], ["Ta", 1.662, 4.419, 8.264], ["Ta", 0.0, 2.846, 13.928], ["P", 0.0, 11.133, 10.157], ["Ta", 0.0, 7.793, 16.844], ["P", 0.0, 6.141, 7.394], ["Ta", 0.0, 4.413, 16.819], ["P", 0.0, 9.399, 7.363], ["P", 1.662, 2.821, 15.792], ["Ta", 1.662, 11.149, 8.232], ["P", 1.662, 1.229, 13.002], ["Ta", 1.662, 12.853, 11.131], ["Ta", 0.0, 12.852, 13.967], ["P", 0.0, 1.046, 10.23], ["Ta", 0.0, 11.04, 16.64], ["P", 0.0, 2.721, 7.138], ["P", 0.0, 6.08, 18.851], ["Ta", 0.0, 7.735, 5.434], ["P", 1.662, 12.72, 15.968], ["Ta", 1.662, 1.366, 8.426], ["P", 0.0, 9.571, 18.682], ["Ta", 0.0, 4.625, 5.555], ["Ta", 0.0, 1.145, 16.534], ["P", 0.0, 12.77, 6.999], ["P", 1.662, 14.434, 12.991], ["Ta", 1.662, -0.442, 11.334], ["Ta", 1.662, 7.869, 19.34], ["P", 1.662, 6.044, 4.467], ["Ta", 0.0, -0.41, 13.79], ["P", 0.0, 14.475, 10.09], ["P", 0.0, 2.582, 18.618], ["Ta", 0.0, 10.838, 5.46], ["Ta", 1.662, 4.281, 19.306], ["P", 1.662, 9.39, 4.421], ["P", 1.662, -0.532, 15.706], ["Ta", 1.662, 14.043, 8.364]], "their_moments_muB": [0.0, 0.0, 0.0, 0.0, 0.0, 0.0, 0.0, 0.0, 0.0, 0.0, 0.0, 0.02, 0.0, 0.01, 0.02, 0.0, -0.04, -0.01, -0.04, 0.01, 0.0, -0.04, 0.0, -0.02, 0.0, 0.0, 0.02, -0.02, 0.0, -0.02, 0.0, 0.52, 0.0, 0.37, 0.14, 0.0, 0.0, -0.06, 0.2, -0.01, 0.05, -0.02, -0.01, -0.38, 0.25, 0.01, -0.02, 0.14]}, "notes_on_the_results": {"doubts": ["It has moments in r²SCAN, unlike the bulk in these runs. r²SCAN tends to overestimate a metal's moments, so they may be too large or spurious.", "In PBEsol two starts ended in different states of the spins. "]}, "run_times": ["r²SCAN relaxation of a bulk crystal, in VASP, 2 runs (4 atoms): 54 to 181 s each on 16 vCPUs (AMD EPYC, Intel Xeon).", "r²SCAN bands of a bulk crystal, in VASP (4 atoms): 4,726 s on 32 vCPUs (Intel Xeon).", "PBEsol relaxation of a bulk crystal, in VASP, 2 runs (4 atoms): 17 to 97 s each on 16 vCPUs (AMD EPYC).", "PBEsol bands of a bulk crystal, in VASP (4 atoms): 1,688 s on 32 vCPUs (Intel Xeon).", "RPBE relaxation of a bulk crystal, in VASP, 2 runs (4 atoms): 16 to 93 s each on 16 vCPUs (AMD EPYC, Intel Xeon).", "RPBE bands of a bulk crystal, in VASP (4 atoms): 1,651 s on 32 vCPUs (Intel Xeon).", "PBEsol bands with spin–orbit coupling of a bulk crystal, in VASP (4 atoms): 15,539 s on 32 vCPUs (Intel Xeon).", "PBEsol relaxation of a wire, in VASP, 2 runs (48 atoms): 5,023 to 5,137 s each on 32 vCPUs (Intel Xeon).", "r²SCAN relaxation of a wire, in VASP, 2 runs (48 atoms): 2,283 to 4,402 s each on 32 vCPUs (AMD EPYC, Intel Xeon).", "r²SCAN single point of a wire, in VASP, 3 runs (48 atoms): 2,320 to 10,960 s each on 32 vCPUs (AMD EPYC).", "r²SCAN relaxation of a wire, in VASP, which ended unfinished (48 atoms): 4,773 s on 32 vCPUs (AMD EPYC).", "r²SCAN bands of a wire, in VASP (48 atoms): 20,147 s on 32 vCPUs (Intel Xeon).", "r²SCAN single point of a bulk crystal, in VASP (4 atoms): 159 s on 16 vCPUs (Intel Xeon).", "PBEsol bands of a wire, in VASP (48 atoms): 19,253 s on 32 vCPUs (AMD EPYC).", "PBEsol single point of a wire, in VASP (48 atoms): 2,148 s on 32 vCPUs (AMD EPYC).", "PBEsol single point of a bulk crystal, in VASP (4 atoms): 210 s on 16 vCPUs (AMD EPYC).", "RPBE bands of a wire, in VASP (48 atoms): 9,705 s on 32 vCPUs (AMD EPYC).", "RPBE single point of a wire, in VASP (48 atoms): 1,851 s on 32 vCPUs (AMD EPYC).", "RPBE single point of a bulk crystal, in VASP (4 atoms): 115 s on 16 vCPUs (Intel Xeon)."]}